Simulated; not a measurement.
{"property": "capture of carriers at a defect's level", "host": "wurtzite AlN", "formula": "AlN", "space_group": "P6_3mc", "defect": "Mo on a site of Al", "symbol": "Mo_Al", "level": "(-1/-2)", "series": ["Capture at the levels of Mo_Al in wurtzite AlN", "Capture at the (-1/-2) level of Mo_Al in wurtzite AlN, alone and with a neighbouring defect", "Capture at the (-1/-2) level of defects on a site of Al in wurtzite AlN", "Capture at the (-1/-2) level of Mo on a cation's site, in several hosts"], "method": "Every value is calculated by DFT, and not measured, in our plane-wave PAW DFT code. Each is under its method's name: the screened hybrid HSE06; DD-r²SCAN, which is r²SCAN with a share of 1/ε∞ = 0.236 of unscreened exact exchange; the middle-range hybrid HISS; or plain r²SCAN, whose gap is too narrow. The cell has 160 sites, on r²SCAN's lattice, with one mean-value k-point and smooth cutoffs centred on 480 eV (HSE06 and HISS) and 510 eV (DD-r²SCAN and r²SCAN). Each charge's start came from a search of many sites, shapes and spins in r²SCAN and HSE06. HSE06 relaxed those starts. To find two states that a downhill path joins, one charge's structure is then given the other charge and relaxed. Each method relaxed both states at those spins, and followed each along the line through the minima, with closed shells kept unpolarised. Lower electronic states were searched for at both minima's structures, and not at the other points. The points take a looser SCF tolerance than the default, which moved a test's energy by under 0.2 meV. Where the carrier leaves its orbital on the defect, the difference of the two curves is extended as a straight line. Levels have Kumagai and Oba's correction (Phys. Rev. B 89, 195205), and count from that method's own band edges. The ions beyond the cell are added, as a second vibration that a point charge displaces, to the relaxation energies, Huang–Rhys factors, light, barriers and cross-sections. Cross-sections follow Alkauskas, Yan and Van de Walle (Phys. Rev. B 90, 075202), on each method's anharmonic curves. All take HSE06's electron–phonon coupling with the bands within 26 meV of the edge, uncorrected for the cell's charge, and a point charge's Sommerfeld factor at HSE06's harmonic mean mass. That analysis is by our own code. There is no spin–orbit coupling, dispersion term, vibrational entropy or narrowing of the gap by vibrations.", "lab_check": {"result": "This kind missed most of the marks that were set before it was compared with measurements. Only its levels passed. The figures are HSE06's, mostly for Si, Ge and GaN, and no gate oxide or silicon nitride was checked.", "levels": "Passed in HSE06 and DD-r²SCAN, and missed in the other two. 55 of 57 were found, and missed by 0.13 eV on average (10% of the gap), and by up to 0.67. DD-r²SCAN's missed by 0.13, HISS's by 0.18 and r²SCAN's by 0.28. Differences within a host missed by 0.14 eV, which is 90% of their mean size, though those over 0.2 eV had the right sign in 93% of pairs. The only three in oxides (Ga₂O₃ and ZnO) were all about 0.4 eV too shallow (34 to 71% of their depth). HSE06's gaps of GaN and AlN are 8% too narrow, and the other hybrids' 5 to 16% too wide. Oxides' gaps may be further off.", "relaxation_energies": "Missed. 20 were too large by 0.17 eV on average (53% of the measured mean), as an offset and not a factor, and the other hybrids' were larger still. In GaN about 0.07 eV of that comes from how the measured ones are defined. Changes within a host were good to 28%, and those over 0.1 eV had the right sign in 96% of pairs. Ten phonon energies were 37% too low, largely as they leave out the ions beyond the cell.", "light": "Missed. All 16 energies were too low, by 0.45 eV on average (17%; DD-r²SCAN's missed by 12% and HISS's by 11%) and by up to 1.3 in ZnO, though changes over 0.2 eV within a host all had the right sign. Ten widths in GaN were within 11% on average, but their order was unreliable.", "cross_sections": "Missed badly. 30 of 44 got a value. The 16 that release under three times their relaxation energy were off by a median factor of 10, and by up to 10⁵. The other 14 were off by a median factor of about 6,000, and by up to 10¹⁰ or more, nearly all too low, as were all 7 at attractive centres.", "barriers": "Missed. The cross-sections' own had a value for only 11, which missed by 0.02 eV on average, or as much as their size. Of the 16 classical barriers on the curves, 8 were under 0.1 eV, and the rest were 0.12 to 2.3 eV. So a high barrier or a small cross-section here doesn't show that the real capture is slow."}, "known_error": "A random sample, of 69 levels of 25 defects, was repeated in HSE06 in a cell about twice as large, at one k-point. In gaps over 2 eV the levels moved by 0.3% of the gap on average, the relaxation energies by 1.5% of their mean and the barriers by 5% of theirs. In narrower gaps those were 1.3%, 7% and 27%, the last mostly in a few cases. Cross-sections typically moved under twofold, but at worst by over 10⁵ (in Ge). By the later, fuller set of those repeats, about one in nine distances between the minima, and one in seven Huang–Rhys factors, moved by 10% or more. Searching 26 crossings in all coordinates changed their barriers by about 20% of their mean, and lowered 5 by over 0.1 eV. In a small cell, VASP's HSE06 repeated 172 sums of the two relaxation energies to 0.3% of their mean in the wider gaps, and to 0.5% in the narrower. In one more it ended in another electronic state, and was 55% higher. A barrier that rests on an extended curve is rough. Searching 47 defects again, with three times the random moves, found a state that was over 0.1 eV lower at 5 of their 154 stable charges (3%), all in oxides.", "definitions": "Q is the mass-weighted distance along the straight line from the higher charge's minimum (x = 0) to the lower's (x = 1). A charge's relaxation energy is its energy at the other's structure above its own minimum. Its phonon energy is from the cell's curvature along Q about that minimum, and its Huang–Rhys factor counts the phonons in its relaxation. A barrier on the curves is the least classical energy at which the two states meet, with the carrier at its band's edge. Tunnelling or a crossing off the line can make a real activation energy far lower, and a repulsive centre's field adds to it. Marcus's is (released − λ)²/4λ, for the mean relaxation energy λ, where the two are within twofold. A capture is inverted if it releases more than the final charge's relaxation energy. Light's energies are vertical ones, between the level and that band's edge. They're given where they lie in the gap and both charges keep the carrier on the defect, and don't show that it glows. A width is at half height, for a Gaussian. It takes one vibration along the line for all those in the cell, and so is narrower than they would give wherever soft and stiff ones both take part. A cross-section is for direct capture by many phonons alone, into one final structure, and is the coefficient over √(3kT/m), with the density-of-states mass. It leaves out capture through excited or hydrogen-like states, other vibrations, Auger capture and light, so a real one can be far larger. The carrier is taken to be in its band, though many oxides trap holes by themselves. A host's atom between the sites, with an empty site beside it, has sometimes just swung aside by about 1 Å, with its bonds whole. A small v is a vacancy.", "band_gap_eV": {"HSE06": 5.59, "DD-r²SCAN": 6.65, "HISS": 6.62, "r²SCAN": 4.91}, "level_above_valence_band_eV": {"HSE06": 5.07, "DD-r²SCAN": 5.57, "HISS": 5.63, "r²SCAN": 4.5}, "distance_between_the_minima_u½Å": {"HSE06": 3.23, "DD-r²SCAN": 3.41, "HISS": 3.15, "r²SCAN": 3.5}, "longest_move_of_an_atom_Å": {"HSE06": 0.3, "DD-r²SCAN": 0.31, "HISS": 0.29, "r²SCAN": 0.31}, "part_of_each_relaxation_energy_from_ions_beyond_the_cell_eV": 0.2, "states": [{"charge": -1, "net_spin_μB": 4, "structure_in_HSE06": "One Mo lies on a 4-fold site of Al, with 4 N at 2.11 to 2.20 Å.", "relaxation_energy_eV": {"HSE06": 0.89, "DD-r²SCAN": 0.97, "HISS": 0.93, "r²SCAN": 0.94}, "phonon_energy_meV": {"HSE06": 23, "DD-r²SCAN": 24, "HISS": 25, "r²SCAN": 23}, "Huang_Rhys_factor": {"HSE06": 31.0, "DD-r²SCAN": 34.0, "HISS": 31.0, "r²SCAN": 34.0}}, {"charge": -2, "net_spin_μB": 5, "structure_in_HSE06": "One Mo lies on a 4-fold site of Al, with 4 N at 2.16 to 2.22 Å.", "relaxation_energy_eV": {"HSE06": 0.88, "DD-r²SCAN": 0.96, "HISS": 0.95, "r²SCAN": 0.88}, "phonon_energy_meV": {"HSE06": 25, "DD-r²SCAN": 25, "HISS": 26, "r²SCAN": 24}, "Huang_Rhys_factor": {"HSE06": 29.0, "DD-r²SCAN": 32.0, "HISS": 31.0, "r²SCAN": 30.0}}], "electron_capture": {"reaction": "Mo_Al(-1) + e⁻ → Mo_Al(-2)", "centre": "repulsive", "energy_released_eV": {"HSE06": 0.52, "DD-r²SCAN": 1.07, "HISS": 0.99, "r²SCAN": 0.4}, "barrier_on_the_curves_eV": {"HSE06": 0.04, "DD-r²SCAN": 0.0, "HISS": 0.0, "r²SCAN": 0.07}, "Marcus's_barrier_eV": {"HSE06": 0.04, "DD-r²SCAN": 0.0, "HISS": 0.0, "r²SCAN": 0.07}, "emitted_light_eV": {"DD-r²SCAN": 0.11}, "absorbed_light_that_frees_the_carrier_eV": {"HSE06": 1.41, "DD-r²SCAN": 2.05, "HISS": 1.92, "r²SCAN": 1.34}, "direct_multiphonon_cross_section_at_300_K_cm²": {"HSE06": 6e-18, "DD-r²SCAN": 2.8e-17, "HISS": 2.5e-17, "r²SCAN": 1.9e-18}, "its_range_among_the_hybrids_in_decades": 0.7, "in_HSE06": {"coupling_eV_per_u½Å": 0.016, "coupling_taken_at": "Mo_Al(-2)", "Sommerfeld_factor_at_300_K": 0.0077, "coefficient_at_300_K_cm³_per_s": 1.3e-10, "cross_section_cm²": {"150 K": 1.1e-18, "450 K": 1.2e-17}, "its_activation_energy_near_300_K_eV": 0.05}}, "hole_capture": {"reaction": "Mo_Al(-2) + h⁺ → Mo_Al(-1)", "centre": "attractive", "energy_released_eV": {"HSE06": 5.07, "DD-r²SCAN": 5.57, "HISS": 5.63, "r²SCAN": 4.5}, "barrier_rests_on_an_extended_curve_in": "HSE06, DD-r²SCAN, HISS and r²SCAN", "barrier_on_the_curves_eV": {"HSE06": "over 2.5", "DD-r²SCAN": "over 2.5", "HISS": "over 2.5", "r²SCAN": "over 2.5"}, "Marcus's_barrier_eV": {"HSE06": "over 2.5", "DD-r²SCAN": "over 2.5", "HISS": "over 2.5", "r²SCAN": "over 2.5"}, "emitted_light_eV": {"HSE06": 4.18, "DD-r²SCAN": 4.6, "HISS": 4.7, "r²SCAN": 3.56}, "its_width_at_0_K_eV": {"HSE06": 0.46, "DD-r²SCAN": 0.47, "HISS": 0.47, "r²SCAN": 0.46}, "absorbed_light_that_frees_the_carrier_eV": {"DD-r²SCAN": 6.54, "HISS": 6.59}, "doubts_on_the_cross_section": "In HSE06 the capture releases over three times its relaxation energy, where one vibration gives far too little, and other routes usually take over. An attractive centre often captures much faster through its hydrogen-like states.", "direct_multiphonon_cross_section_at_300_K_cm²": {"HSE06": "under 1e-24", "DD-r²SCAN": "under 1e-24", "HISS": "under 1e-24", "r²SCAN": "under 1e-24"}, "in_HSE06": {"coupling_eV_per_u½Å": 0.025, "coupling_taken_at": "Mo_Al(-1)", "Sommerfeld_factor_at_300_K": 32.0}}, "agreement_between_methods": {"the_level_lies": {"in the gap's upper half": "HSE06, DD-r²SCAN, HISS and r²SCAN"}, "the_lower_barrier_on_the_curves_is": {"the electron's": "HSE06, DD-r²SCAN, HISS and r²SCAN"}, "the_electron's_capture_is": {"not inverted": "HSE06 and r²SCAN", "inverted": "DD-r²SCAN and HISS"}, "the_hole's_capture_is": {"inverted": "HSE06, DD-r²SCAN, HISS and r²SCAN"}, "range_of_λ_among_the_hybrids_as_percent_of_its_mean": 9}, "atoms_in_HSE06": {"orbital_that_takes_the_carrier": "By Löwdin's projections at x = 0.5 and one k-point, which can make like atoms differ, it has 57% on Mo1 (mostly d), 5% on N2 (mostly p) and 5% on N1 (mostly p), and 2% on the half of the atoms that is furthest from the defect.", "bonds_and_near_distances_that_change_most_Å_from_-1_to_-2": ["N1–Mo1 2.114 → 2.224", "N3–Mo1 2.124 → 2.224", "Al2–N5 1.939 → 1.881", "Al3–N6 1.914 → 1.968", "N2–Mo1 2.117 → 2.163", "Al1–N1 1.851 → 1.818"], "columns": "atom | place at x = 0, in Å from the defect's middle | move to x = 1, in Å | moments at x = 0 and 1, in μB | Bader charges likewise", "nearest_atoms": ["Mo1 | 0.00 0.00 0.00 | -0.07 -0.05 0.25 | 2.75 3.28 | 1.20 0.77", "N1 | -0.10 2.02 -0.62 | 0.03 -0.05 -0.04 | 0.12 0.12 | -2.34 -2.39", "N2 | -0.07 -0.06 2.12 | 0.00 0.00 0.30 | 0.10 0.12 | -2.30 -2.40", "N3 | 1.70 -1.12 -0.61 | -0.01 0.05 -0.05 | 0.12 0.13 | -2.34 -2.39", "N4 | -1.82 -1.07 -0.60 | 0.00 0.00 -0.06 | 0.12 0.13 | -2.36 -2.39", "N5 | -0.06 -0.05 -2.94 | 0.00 0.00 -0.12 | 0.00 0.02 | -2.47 -2.49", "Al1 | -0.08 1.80 -2.46 | 0.01 -0.05 -0.01 | 0.03 0.03 | 2.48 2.48", "Al2 | -0.07 -0.06 -4.88 | 0.00 0.00 -0.06 | 0.00 0.00 | 2.48 2.48", "Al3 | -0.07 -0.06 5.02 | 0.00 0.00 -0.09 | 0.00 0.01 | 2.48 2.49", "N6 | -0.07 -0.06 6.93 | 0.00 0.00 -0.03 | 0.00 0.00 | -2.48 -2.48"]}, "curves_in_HSE06": {"columns": "x | Q in u½Å | the cell's energy in eV above its own minimum, of Mo_Al(-1) | of Mo_Al(-2). Brackets mark a point that the curve leaves out, as one charge's electrons are changing their state there or before it, and a dash one that wasn't obtained.", "points": ["-1.87 | -6.06 | 2.642 | –", "-1.41 | -4.56 | 1.423 | –", "-0.94 | -3.04 | 0.609 | (2.220)", "-0.46 | -1.47 | 0.140 | 1.364", "0.00 | 0.00 | 0.000 | 0.684", "0.25 | 0.81 | 0.042 | 0.397", "0.50 | 1.62 | 0.169 | 0.182", "0.75 | 2.42 | 0.383 | 0.047", "1.00 | 3.23 | 0.686 | 0.000", "1.44 | 4.64 | (1.345) | 0.151", "1.86 | 6.02 | – | 0.615", "2.29 | 7.38 | – | 1.424", "2.70 | 8.71 | – | 2.652"]}, "host_crystal": {"primitive_cell_Å": ["3.1071 0.0000 0.0000", "-1.5536 2.6908 0.0000", "0.0000 0.0000 4.9789"], "supercell_matrix": [[-4, 0, 0], [1, -2, 2], [2, 5, 0]], "nearest_image_Å": 12.4, "means_over_directions_in_r²SCAN": {"optical_permittivity": 4.24, "static_permittivity": 8.23, "mean_longitudinal_optical_phonon_meV": 113}, "masses_of_one_band_and_valley_in_HSE06": {"electron": {"density_of_states": 0.3, "harmonic_mean": 0.3}, "hole": {"density_of_states": 1.6, "harmonic_mean": 0.64}}}, "run_times": ["HSE06 relaxation and search for lower electronic states in our DFT code, 3 runs (160 atoms): 31 to 40 s each on one H100.", "HSE06 in our DFT code: both charges' relaxations, the points of both curves, and the searches for lower electronic states (160 atoms): 150 s on one H100.", "HSE06 relaxation of the perfect supercell, and band edges in the primitive cell, in our DFT code (160 atoms): 16 s on one H200.", "HSE06 electron–phonon couplings with the band edges in our DFT code (160 atoms): 107 s on one H100.", "DD-r²SCAN in our DFT code: both charges' relaxations, the points of both curves, and the searches for lower electronic states (160 atoms): 217 s on one H100.", "DD-r²SCAN relaxation of the perfect supercell, and band edges in the primitive cell, in our DFT code (160 atoms): 17 s on one H200.", "HISS in our DFT code: both charges' relaxations, the points of both curves, and the searches for lower electronic states (160 atoms): 207 s on one H100.", "HISS relaxation of the perfect supercell, and band edges in the primitive cell, in our DFT code (160 atoms): 34 s on one H200.", "r²SCAN in our DFT code: both charges' relaxations, the points of both curves, and the searches for lower electronic states (160 atoms): 675 s on 32 vCPUs (AMD EPYC 9755).", "r²SCAN relaxation of the perfect supercell, and band edges in the primitive cell, in our DFT code (160 atoms): 12 s on one H200."]}